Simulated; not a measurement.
{"formula": "CuPtPS2", "space_group": "Cmc2_1", "property": "dielectric response", "method": {"name": "r²SCAN perturbation theory, at 0 K", "program": "dft", "known_error": "In our tests against measurements, in r²SCAN, electronic permittivities over 5, in transition metals' compounds, were typically 16% too high (12 crystals), and static ones under 20 in those compounds were 13% off (10, mostly measured at room temperature)."}, "notes": ["Our six compounds of Cu had electronic permittivities 15 to 38% too high.", "The indices and the reflectance, at normal incidence, hold well below the gap and above the vibrations, and the polarisability is by Clausius and Mossotti's relation. A single permittivity is a mean over directions, and the single index and the reflectance follow from the mean electronic permittivity. The principal indices are listed lowest first, and the birefringence is their spread.", "Tensors have x along a and y in the plane of a and b, and a Born tensor is that of the atom at its site's listed position, with a row for each direction of the field. An element's sites are numbered in the structure's order.", "The listed frequencies are harmonic, at Γ and transverse, with each degenerate set given once. Stability away from Γ wasn't calculated.", "The static permittivity is for a cell that keeps its shape, so it leaves out any part from a piezoelectric strain.", "The values leave out spin–orbit coupling.", "The remaining notes are on the crystal's structure and ground state.", "r²SCAN puts Cu's and Ag's filled d levels too high, so such a compound's gap is typically 0.6 to 1.1 eV too narrow, and can close."], "caution": "Some of these results are doubtful; see the notes after them.", "structure": {"cell": {"a": 3.684, "b": 15.705, "c": 5.734}, "sites": [["Cu", "4a", 0, 0.0501, 0], ["Pt", "4a", 0, 0.3177, 0.017], ["P", "4a", 0, 0.2685, 0.4093], ["S", "4a", 0, 0.0846, 0.621], ["S", "4a", 0, 0.3784, 0.628]], "relaxed_in": "r²SCAN", "starting_structure": "a calculated one, made by putting other elements into a structure from the Materials Project or the Crystallography Open Database and relaxing it with the learned potential PET-OMat"}, "values": {"static_permittivity": 19.5, "electronic_permittivity": 17.6, "ionic_permittivity": 1.88, "refractive_index": 4.19, "principal_refractive_indices": [4.069, 4.23, 4.277], "birefringence": 0.208, "reflectance_below_the_gap": 0.378, "electronic_polarisability_Å3_per_formula_unit": 16.8, "static_permittivity_tensor": [[20.5, 0, 0], [0, 17.7, 0], [0, 0, 20.2]], "electronic_permittivity_tensor": [[18.3, 0, 0], [0, 16.6, 0], [0, 0, 17.9]], "born_charges_e": [{"site": "Cu", "mean": 0.37, "tensor": [[0.35, 0, 0], [0, 0.13, 0.26], [0, -0.48, 0.62]]}, {"site": "Pt", "mean": -1.54, "tensor": [[-0.55, 0, 0], [0, -2.25, 0.01], [0, 0.14, -1.81]]}, {"site": "P", "mean": 2.65, "tensor": [[2.48, 0, 0], [0, 2.5, 0.73], [0, 0.9, 2.97]]}, {"site": "S1", "mean": -0.53, "tensor": [[-2.04, 0, 0], [0, 0.49, -0.08], [0, 0.66, -0.05]]}, {"site": "S2", "mean": -0.95, "tensor": [[-0.24, 0, 0], [0, -0.88, 0.18], [0, 0.08, -1.73]]}], "infrared_active_frequencies_cm-1": [90, 94, 117, 121, 149, 155, 167, 256, 262, 263, 287, 295, 308, 331, 335, 356, 358, 358, 376, 437, 455, 481], "permittivity_that_each_adds": [0.0, 0.0, 0.16, 0.0, 0.04, 0.01, 0.01, 0.09, 0.18, 0.09, 0.4, 0.07, 0.0, 0.03, 0.01, 0.02, 0.0, 0.16, 0.27, 0.01, 0.16, 0.18], "other_optical_frequencies_cm-1": [87, 106, 266, 270, 360], "highest_polar_longitudinal_frequency_cm-1": 490}, "ground_state": {"method": "r²SCAN", "program": "dft", "energy_above_hull_meV_per_atom": 0, "magnetic_order": "none"}, "notes_on_the_results": {"notes": ["The k-mesh may be coarse for the vibrations. It wasn't refined further, since a small error in their forces would change the static permittivity by under 4%.", "The least direct gap is only 0.69 eV in r²SCAN, whose gaps are usually too narrow, so the electronic permittivity and the figures that grow with it may be too large. In our tests r²SCAN's ε∞ was 7% above measurement in GaAs, but 29% in Cu₂O, whose band edge has d states.", "Of the 1.88 that the ions add to the mean permittivity, 0.40 comes from the vibration at 287 cm⁻¹ (kinetic energy 86% S and 12% P), 0.27 from that at 377 cm⁻¹ (78% P and 15% S) and 0.18 from that at 481 cm⁻¹ (67% P and 32% S). The lowest vibration that adds 0.1 or more is at 117 cm⁻¹ (58% Cu, 27% Pt and 13% S), and adds 0.16. The polar vibrations' mean frequency, weighted by what each adds and taken over inverse squares, is 249 cm⁻¹.", "The lowest optical vibration's kinetic energy is 81% Cu and 17% S, and the highest one's 67% P and 32% S.", "With so narrow a gap the electronic permittivity can be far off."]}, "run_times": {"this_property": ["r²SCAN DFPT Γ-point phonons, permittivity and Born charges with their ground state (10 atoms, 240 k-points, 1,080-point k-mesh for the density and further k-points of its own for the field's response): 2.1 min on 16 vCPUs (AMD EPYC)."]}}